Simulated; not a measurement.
{"formula": "FeNi3", "space_group": "Pm-3m", "property": "shifts of the vibrations at Γ with pressure", "method": {"name": "harmonic modes at Γ, from force constants by displacements in r²SCAN, in cells with 2% less and more volume, with the shape and atoms relaxed, in the same magnetic order", "program": "The DFT code, with our own scripts for the modes and their slopes", "known_error": "In our only test on a metal, Sb, the slope was nearly twice the measured one, while in 14 insulators without moments, half of 62 measured slopes, all under 10 cm⁻¹ per GPa, were met within 0.4."}, "notes": ["A Grüneisen parameter is −d ln ν/d ln V, and a slope is that times the frequency over the bulk modulus, both at zero pressure and 0 K.", "In our tests, two codes' Grüneisen parameters differed by up to 0.15 for lines above 170 cm⁻¹, and mostly by up to 0.4 for those from 90 to 150, and none under 90 was compared.", "The k-points can move a metal's low modes far: in our tests a denser mesh raised one by half in one metal, and made a large imaginary one real in another.", "The remaining notes are on the crystal's structure and ground state.", "r²SCAN can give a metal moments that are too large, or that the real one lacks, and can choose the wrong order."], "caution": "Some of these results are doubtful; see the notes after them.", "values": {"highest_mode_slope_cm-1_per_GPa": 3.0, "highest_mode_gruneisen_parameter": 2.16, "least_gruneisen_parameter_of_modes_from_50_cm-1": 1.8, "modes": [{"frequency_cm-1": 215, "symmetry": "T2u", "allowed_in": "neither Raman nor infrared", "gruneisen_parameter": 1.8, "slope_cm-1_per_GPa": 1.9, "kinetic_energy_and_motion": "Ni 100%"}, {"frequency_cm-1": 215, "symmetry": "T1u", "allowed_in": "infrared", "gruneisen_parameter": 1.81, "slope_cm-1_per_GPa": 1.9, "kinetic_energy_and_motion": "Fe 58%, Ni 42%"}, {"frequency_cm-1": 292, "symmetry": "T1u", "allowed_in": "infrared", "gruneisen_parameter": 2.16, "slope_cm-1_per_GPa": 3.0, "kinetic_energy_and_motion": "Ni 82%, Fe 18%"}], "bulk_modulus_GPa": 210}, "structure": {"cell": {"a": 3.514}, "sites": [["Fe", "1a", 0, 0, 0], ["Ni", "3c", 0, 0.5, 0.5]], "relaxed_in": "r²SCAN", "starting_structure": "a measured one from the Crystallography Open Database"}, "ground_state": {"method": "r²SCAN", "program": "dft", "energy_above_hull_meV_per_atom": 0, "magnetic_order": "ferromagnetic"}, "notes_on_the_results": {"notes": ["If it's really a metal, free electrons largely hide the infrared lines.", "A separate calculation of its harmonic spectrum, by frozen waves, found no imaginary mode at its own wavevectors."]}, "run_times": {"this_property": ["r²SCAN relaxation in a fixed cell, 3 runs (4 atoms, 5,324 k-points, spin-polarised, 1 step): 9 to 29 s each on 16 vCPUs, summing to 49 s.", "r²SCAN finite-difference Γ-point phonons with their ground state, 3 runs (4 atoms, 4,394 k-points, spin-polarised): 56 s to 2.2 min each on 16 vCPUs, summing to 5.0 min.", "Together these used 94 vCPU-minutes."]}}